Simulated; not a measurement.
{"formula": "BaSr2Ca2", "space_group": "P4/mbm", "property": "a calculation that gave no result", "of": {"calculation": "magnetocrystalline anisotropy", "settings": {"functional": "r2SCAN", "self-consistent": false}}, "method": {"name": "magnetocrystalline anisotropy, for the crystal as relaxed in r²SCAN", "program": "dft"}, "caution": "The crystal's structure or ground state is in some doubt; see the notes after the results.", "structure": {"cell": {"a": 11.14, "c": 4.386}, "sites": [["Ba", "2a", 0, 0, 0], ["Sr", "4h", 0.1692, 0.6692, 0.5], ["Ca", "4g", 0.3752, 0.8752, 0]], "relaxed_in": "r²SCAN", "starting_structure": "a calculated one from the Alexandria database"}, "ground_state": {"method": "r²SCAN", "program": "dft", "energy_above_hull_meV_per_atom": 57, "magnetic_order": "ferromagnetic"}, "notes_on_the_results": {"notes": ["The anisotropy is not settled, since the spins' response to spin–orbit coupling could not be solved.", "The remaining notes are on the crystal's structure and ground state.", "DFT often gives a metal weak moments that the real one lacks, so this one's may not be real.", "In its magnetic order, a distortion shifts atoms by up to 0.09 Å, which is averaged out in the structure that is given."]}, "run_times": {"this_calculation": ["r²SCAN single point with force-theorem magnetic anisotropy, stopped by an error (10 atoms, 108 k-points, spin-polarised): 11 min on 16 vCPUs (Intel Xeon)."]}}